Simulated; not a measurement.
{"material": "amorphous SiO₂/largely crystalline HfO₂ with an oxide layer of 75% Y and 25% Eu", "family": "dipole layers between amorphous silica and largely crystalline hafnia", "design": {"dopant": "Y", "codopant": "Eu", "share": 25}, "added_cations_1e14_per_cm2": {"Eu": 1.81, "Y": 5.44}, "method": "Learned potentials made this structure. NEP89 quenched the two films, and PET-MAD relaxed them, and then, with every mass set to 25 u, melted the middle of the stack at 5000 K, held it at 3200 K for 4.5 ps, cooled it to 1400 K in 9 ps and then to 100 K, and relaxed it. r²SCAN in VASP at 420 eV (PAW, Γ point, dipole correction) then relaxed it for up to 12 steps, towards 0.12 eV/Å. Atoms tagged 0 stayed where the potentials put them, and those tagged 2 moved as one body. A threshold shift is the vacuum step of a blank, which is the same stack with a layer of HfO₂, less this stack's. The learned potential is poor for open 4f shells, so it melted Y in place of Eu, and only the DFT relaxation tells the two apart. There Eu is trivalent, with its 4f electrons held in the core, so their levels are left out of the gap. Our DFT code has no PAW file of Eu, Gd or Yb with 4f in the core, so VASP calculated these cells. The undoped ones are our DFT code's.", "check_against_measurements": "This method missed its check: for six elements, differences between mean shifts were 0.32 V off, where 0.25 was allowed and predicting no change gives 0.44. That supports a large change's direction, and not its size. The other quantities are unchecked. No measured shift was compared for Eu. Measured with Y alone, in other stacks: −0.14 V for 0.1 nm of its oxide, and −0.22 V for 0.7 nm (Zheng et al., IEEE Transactions on Electron Devices, 2022).", "limits": "There is no silicon channel, gate metal or fixed charge, and the layer was put at the interface by hand. The potentials have no explicit long-range electrostatics. PET-MAD's energies favour large dipoles more than r²SCAN's do, so it probably exaggerates differences between layers. The slab's free faces can set its gap. The melt's height is fixed by an assumed volume for each oxide, which the added thickness mostly repeats.", "note": "This is one small glass. Its step scatters from glass to glass by 0.6 to 1.2 V, depending on the layer, so only the mean of many is a prediction. A state's shares are of its weight inside VASP's PAW spheres, and another division would give other shares.", "zero_of_the_shifts": "The blank only adds HfO₂ to HfO₂, which should shift nothing, yet its vacuum step lies 0.26 ± 0.05 V from that of the stack with no layer, for an unknown cause. So the zero of these shifts is unsure by about that much, and those from the blank were mostly more negative than the measured ones.", "threshold_shift_of_all_cells_V": {"mean": -0.601, "standard_error": 0.073, "cells": 128, "mean_from_the_stack_with_no_layer": -0.336}, "r2SCAN": {"vacuum_step_hafnia_less_silica_eV": 0.194, "slab_gap_eV": 3.917, "highest_filled_state_shares": {"O": 0.92, "Si": 0.0, "Hf": 0.07, "Y": 0.01, "Eu": 0.0}, "lowest_empty_state_shares": {"O": 0.39, "Si": 0.2, "Hf": 0.05, "Y": 0.08, "Eu": 0.27}, "threshold_shift_V": -1.719, "largest_force_left_eV_per_angstrom": 0.067, "dopants": {"Eu": {"effective_coordination_number": 4.13, "oxygen_bond_angstrom": 2.221, "share_of_its_oxygens_on_Si": 0.44, "share_of_its_oxygens_on_Hf": 0.44}, "Y": {"effective_coordination_number": 5.42, "oxygen_bond_angstrom": 2.273, "share_of_its_oxygens_on_Si": 0.41, "share_of_its_oxygens_on_Hf": 0.63}}, "Si_O_Si_bridges": 42, "oxygens_on_one_Si": 12, "O_O_bonds": 0}, "structure_from_the_learned_potentials": {"cell_angstrom": [10.5, 10.5, 29.0], "elements": "O Si Si O O O Si O O O O Si O Si Si O Si Si O O O Si Si O O O O O O O O O Si O O O Si Si O O O Si O O O O Si O Si O Si O O O O Si O O Si Si O O Si Si O O Si O Si O O O Hf O O Hf O O Hf O O O Hf Hf Hf O O Hf O O Hf O O Hf O O O Hf O O O O O O Hf Hf O O O O O O O O O O O Hf Hf O O O O O O Hf Hf O O Hf O O Hf Hf Hf O O O O Hf O Hf Hf Hf O O Y O Y O O Eu O O O O Y Y O Y O Eu Y O", "tags": "11011110011110101111101110110111100101000000001100000110011111001001000012212211222112212211122211111112211121121222122111212212221122222111122111111111111111111111", "positions_angstrom": [[1.318, 2.482, 9.718], [1.653, 8.023, 9.429], [0.545, 3.571, 8.842], [5.192, 4.54, 13.694], [0.059, 4.658, 9.971], [0.834, 1.372, 12.191], [7.86, 1.672, 13.194], [4.433, 6.752, 5.256], [5.133, 9.379, 5.752], [10.016, 10.124, 10.654], [4.838, 5.464, 9.555], [10.045, 6.065, 10.607], [7.385, 7.474, 15.942], [8.955, 9.348, 6.892], [8.122, 6.021, 16.095], [5.259, 4.156, 5.312], [10.461, 5.63, 13.8], [10.277, 0.017, 12.236], [9.282, 5.808, 14.928], [4.9, 9.71, 10.269], [7.591, 2.731, 11.992], [8.358, 6.497, 8.146], [3.505, 10.029, 11.036], [6.023, 1.622, 10.092], [8.651, 0.22, 15.791], [4.256, 7.725, 7.693], [8.71, 6.45, 9.736], [0.685, 4.209, 14.056], [6.817, 6.023, 8.069], [8.748, 0.427, 12.649], [0.37, 7.872, 16.444], [9.943, 5.896, 12.232], [5.937, 0.117, 9.463], [9.848, 2.943, 7.868], [9.446, 10.3, 8.106], [6.885, 5.031, 15.784], [4.066, 5.213, 5.69], [1.967, 2.089, 11.166], [5.896, 3.523, 7.722], [5.955, 1.586, 5.796], [10.474, 4.151, 5.579], [6.244, 3.152, 6.176], [1.408, 8.662, 7.929], [2.59, 8.597, 5.688], [10.284, 9.016, 5.967], [8.441, 7.936, 7.466], [7.327, 2.524, 10.434], [8.614, 1.735, 9.823], [6.064, 0.06, 6.41], [7.864, 3.404, 5.989], [1.165, 8.214, 6.396], [2.559, 4.74, 5.242], [1.379, 4.453, 7.745], [7.416, 9.944, 9.635], [3.542, 9.768, 12.578], [1.242, 4.994, 6.194], [0.971, 6.608, 6.225], [2.602, 6.664, 9.38], [8.895, 1.832, 15.724], [8.899, 0.141, 9.587], [2.355, 9.125, 10.321], [7.056, 4.044, 9.913], [9.262, 3.897, 6.654], [3.867, 6.323, 8.482], [3.123, 1.073, 10.722], [5.434, 0.229, 7.91], [4.122, 8.143, 6.095], [0.438, 7.381, 10.265], [6.134, 4.733, 8.783], [9.126, 5.378, 7.296], [7.634, 10.082, 6.253], [3.843, 5.244, 7.289], [1.721, 6.211, 16.239], [5.426, 7.77, 21.941], [5.424, 10.493, 21.748], [0.426, 2.366, 18.192], [8.925, 7.769, 21.94], [7.177, 5.283, 23.703], [3.72, 0.304, 16.431], [7.161, 6.318, 20.075], [8.928, 10.493, 21.748], [0.174, 2.842, 23.753], [8.925, 3.99, 23.33], [8.748, 5.079, 19.657], [6.91, 2.26, 18.384], [3.674, 5.284, 23.703], [8.923, 2.519, 21.94], [3.773, 7.79, 18.436], [3.674, 8.092, 23.755], [7.175, 2.842, 23.758], [9.235, 0.099, 19.579], [0.434, 1.353, 20.117], [10.469, 2.117, 16.123], [8.926, 9.239, 23.331], [0.176, 8.092, 23.754], [0.176, 0.034, 23.705], [8.88, 2.444, 14.214], [1.73, 5.169, 19.593], [3.526, 9.064, 20.05], [7.142, 3.827, 19.622], [0.288, 9.208, 19.976], [2.143, 0.169, 15.138], [2.381, 1.782, 17.867], [0.174, 5.284, 23.703], [1.926, 3.989, 23.329], [5.372, 5.166, 19.453], [5.502, 0.824, 17.798], [3.184, 7.511, 16.091], [7.175, 0.032, 23.705], [3.666, 1.118, 20.109], [3.467, 4.096, 19.351], [8.927, 5.243, 21.745], [3.762, 6.455, 20.098], [1.926, 10.492, 21.748], [5.426, 5.244, 21.747], [5.426, 2.519, 21.942], [8.46, 9.236, 18.381], [5.426, 3.99, 23.33], [7.175, 6.655, 22.229], [5.559, 8.788, 18.458], [7.636, 2.515, 16.48], [10.462, 6.354, 20.097], [1.926, 2.518, 21.94], [8.928, 1.862, 18.506], [3.675, 2.843, 23.756], [3.675, 1.403, 22.231], [3.409, 3.485, 17.38], [7.176, 8.091, 23.757], [1.924, 5.243, 21.746], [1.926, 9.239, 23.33], [7.067, 0.88, 19.998], [0.33, 0.18, 17.977], [0.174, 6.654, 22.228], [5.426, 9.24, 23.331], [0.174, 1.404, 22.23], [1.925, 7.77, 21.938], [3.675, 0.033, 23.706], [3.342, 4.91, 15.887], [2.824, 9.613, 17.78], [1.944, 10.401, 19.555], [0.027, 3.914, 19.537], [7.174, 1.404, 22.231], [3.675, 6.655, 22.229], [5.157, 10.325, 19.702], [1.172, 6.665, 14.22], [1.46, 4.298, 17.529], [10.131, 7.792, 18.466], [1.856, 6.742, 18.294], [6.871, 9.406, 16.725], [6.503, 1.411, 13.97], [8.821, 5.842, 17.641], [2.574, 8.54, 13.944], [3.79, 2.275, 15.64], [4.943, 9.556, 15.628], [0.415, 9.524, 13.308], [5.008, 6.244, 17.831], [5.035, 6.346, 15.324], [1.743, 2.423, 14.28], [2.577, 3.244, 12.132], [5.877, 3.122, 15.14], [5.414, 3.569, 17.747], [3.96, 5.151, 12.235], [0.214, 9.931, 15.915], [3.938, 6.893, 13.37]]}, "structure_after_r2SCAN": {"cell_angstrom": [10.5, 10.5, 29.0], "elements": "O Si Si O O O Si O O O O Si O Si Si O Si Si O O O Si Si O O O O O O O O O Si O O O Si Si O O O Si O O O O Si O Si O Si O O O O Si O O Si Si O O Si Si O O Si O Si O O O Hf O O Hf O O Hf O O O Hf Hf Hf O O Hf O O Hf O O Hf O O O Hf O O O O O O Hf Hf O O O O O O O O O O O Hf Hf O O O O O O Hf Hf O O Hf O O Hf Hf Hf O O O O Hf O Hf Hf Hf O O Y O Y O O Eu O O O O Y Y O Y O Eu Y O", "tags": "11011110011110101111101110110111100101000000001100000110011111001001000012212211222112212211122211111112211121121222122111212212221122222111122111111111111111111111", "positions_angstrom": [[1.277, 2.461, 9.699], [1.647, 8.031, 9.434], [0.545, 3.571, 8.842], [5.02, 4.571, 13.527], [0.052, 4.672, 9.948], [0.712, 1.345, 12.14], [7.692, 1.67, 13.098], [4.433, 6.752, 5.256], [5.133, 9.379, 5.752], [9.964, 10.076, 10.625], [4.833, 5.454, 9.544], [10.004, 6.068, 10.576], [7.04, 7.484, 15.743], [8.955, 9.348, 6.892], [7.855, 6.068, 15.917], [5.259, 4.156, 5.312], [10.267, 5.682, 13.733], [10.145, 0.017, 12.199], [9.036, 5.943, 14.771], [4.859, 9.743, 10.265], [7.507, 2.77, 11.924], [8.358, 6.497, 8.146], [3.472, 10.072, 11.042], [6.006, 1.649, 10.032], [8.389, 0.238, 15.62], [4.256, 7.725, 7.693], [8.686, 6.476, 9.722], [0.449, 4.271, 14.103], [6.817, 6.023, 8.069], [8.607, 0.449, 12.537], [0.174, 7.896, 16.24], [9.802, 5.886, 12.161], [5.912, 0.127, 9.462], [9.848, 2.943, 7.868], [9.446, 10.3, 8.106], [6.674, 5.016, 15.608], [4.066, 5.213, 5.69], [1.868, 2.065, 11.166], [5.896, 3.523, 7.722], [5.955, 1.586, 5.796], [10.474, 4.151, 5.579], [6.244, 3.152, 6.176], [1.408, 8.662, 7.929], [2.59, 8.597, 5.688], [10.284, 9.016, 5.967], [8.441, 7.936, 7.466], [7.32, 2.538, 10.374], [8.602, 1.728, 9.788], [6.064, 0.06, 6.41], [7.864, 3.404, 5.989], [1.165, 8.214, 6.396], [2.559, 4.74, 5.242], [1.379, 4.453, 7.745], [7.383, 9.942, 9.622], [3.519, 9.886, 12.586], [1.242, 4.994, 6.194], [0.971, 6.608, 6.225], [2.611, 6.675, 9.384], [8.635, 1.85, 15.624], [8.865, 0.131, 9.572], [2.342, 9.116, 10.349], [7.117, 4.058, 9.846], [9.262, 3.897, 6.654], [3.867, 6.323, 8.482], [3.054, 1.096, 10.69], [5.434, 0.229, 7.91], [4.122, 8.143, 6.095], [0.437, 7.358, 10.246], [6.134, 4.733, 8.783], [9.126, 5.378, 7.296], [7.634, 10.082, 6.253], [3.843, 5.244, 7.289], [1.498, 6.176, 16.079], [5.12, 7.796, 21.699], [5.119, 10.519, 21.506], [0.155, 2.381, 18.028], [8.62, 7.795, 21.698], [6.872, 5.309, 23.46], [3.444, 0.374, 16.321], [6.86, 6.346, 19.848], [8.622, 10.519, 21.506], [-0.131, 2.868, 23.51], [8.62, 4.016, 23.087], [8.46, 5.124, 19.45], [6.636, 2.276, 18.218], [3.369, 5.31, 23.46], [8.618, 2.545, 21.698], [3.498, 7.793, 18.22], [3.369, 8.118, 23.512], [6.869, 2.868, 23.516], [8.946, 0.103, 19.35], [0.14, 1.371, 19.899], [10.203, 2.145, 16.007], [8.621, 9.265, 23.089], [-0.13, 8.118, 23.512], [-0.129, 0.06, 23.463], [8.661, 2.474, 14.123], [1.424, 5.195, 19.387], [3.229, 9.076, 19.832], [6.896, 3.854, 19.414], [-0.025, 9.226, 19.767], [1.873, 0.3, 15.026], [2.106, 1.827, 17.638], [-0.131, 5.31, 23.46], [1.62, 4.015, 23.087], [5.101, 5.188, 19.264], [5.221, 0.844, 17.586], [2.98, 7.466, 16.01], [6.87, 0.058, 23.463], [3.366, 1.127, 19.869], [3.161, 4.141, 19.16], [8.622, 5.269, 21.503], [3.496, 6.483, 19.873], [1.621, 10.518, 21.506], [5.12, 5.27, 21.504], [5.12, 2.545, 21.7], [8.185, 9.264, 18.126], [5.12, 4.016, 23.087], [6.869, 6.681, 21.987], [5.264, 8.813, 18.233], [7.343, 2.524, 16.326], [10.176, 6.382, 19.873], [1.62, 2.544, 21.698], [8.651, 1.865, 18.294], [3.37, 2.869, 23.513], [3.37, 1.429, 21.988], [3.153, 3.522, 17.223], [6.87, 8.117, 23.514], [1.619, 5.269, 21.504], [1.62, 9.265, 23.088], [6.768, 0.889, 19.776], [0.062, 0.199, 17.796], [-0.131, 6.68, 21.986], [5.121, 9.266, 23.089], [-0.132, 1.43, 21.987], [1.62, 7.796, 21.696], [3.37, 0.059, 23.464], [3.1, 4.89, 15.691], [2.538, 9.637, 17.589], [1.642, 10.394, 19.36], [-0.284, 3.951, 19.305], [6.869, 1.43, 21.989], [3.369, 6.681, 21.986], [4.842, 10.333, 19.488], [1.01, 6.693, 14.083], [1.2, 4.331, 17.339], [9.868, 7.813, 18.235], [1.58, 6.752, 18.103], [6.56, 9.445, 16.509], [6.295, 1.397, 13.794], [8.55, 5.912, 17.444], [2.48, 8.63, 13.954], [3.585, 2.306, 15.492], [4.56, 9.566, 15.443], [0.228, 9.522, 13.288], [4.755, 6.244, 17.637], [4.847, 6.351, 15.198], [1.572, 2.496, 14.265], [2.397, 3.246, 12.137], [5.637, 3.123, 14.957], [5.137, 3.575, 17.61], [3.753, 5.225, 12.077], [-0.046, 9.948, 15.726], [3.795, 6.959, 13.267]]}, "run_times": ["melt and quench of 2 cells with the learned potential PET-MAD, 64 runs (164 atoms): 2,312 to 5,777 s each on 4 vCPUs (AMD EPYC, Intel Xeon).", "r²SCAN relaxation in VASP, 128 runs (164 atoms): 1,114 to 4,416 s each on 16 vCPUs (AMD EPYC, Intel Xeon).", "HSE06 single point in VASP, 4 runs (164 atoms): 1,417 to 2,151 s each on 16 vCPUs (AMD EPYC)."]}